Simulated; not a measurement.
{"formula": "Cs2GeTe3", "space_group": "C2/m", "property": "relaxed structure and formation energy", "method": {"name": "r²SCAN+rVV10", "program": "dft", "known_error": "On compounds with a large volume per atom in our tests, it missed measured formation enthalpies by 0.06 eV per atom and volumes by 1.7% on average. Its competing phases and elements may have used any of our builds. Put on one zero, their energies agreed within 0.13 meV per atom in nine of ten, but about one magnetic run in fifty ended in another state."}, "notes": ["A learned potential took the relaxation's first steps, and DFT finished it. No distortion of lower symmetry was looked for, except any that an order of spins or orbitals brings, so the crystal may be unstable against one.", "The values with spin–orbit coupling rest on a further run, with no atom moved. All the others leave it out.", "The hull is built from a list of measured and predicted phases of these elements, in the same method. Most of those were relaxed by a learned potential and then loosely by DFT, which in a few left the potential's cell as it was.", "A label such as Cs1 counts that element's sites, in the structure's order.", "The formation energy is relative to bcc Cs, diamond Ge and trigonal Te.", "Our list of phases has no other structure of this formula, so none was compared.", "Without spin–orbit coupling, a narrow gap in r²SCAN+rVV10 of a compound of Sb, Te, Hg or Tl can be too wide as well as too narrow."], "structure": {"cell": {"a": 14.69, "b": 7.799, "c": 10.816, "beta": 121.53}, "sites": [["Cs", "4i", 0.0936, 0, 0.367], ["Cs", "4i", 0.2975, 0, 0.1671], ["Ge", "4i", 0.3848, 0, 0.8127], ["Te", "4g", 0, 0.2516, 0], ["Te", "4i", 0.1974, 0, 0.7666], ["Te", "4i", 0.4017, 0, 0.5915]], "relaxed_in": "r²SCAN+rVV10", "before_relaxation": {"source": "a calculated one, made by putting other elements into a structure from the Materials Project or the Crystallography Open Database and relaxing it with the learned potential PET-OMat", "space_group": "C2/m", "cell": {"a": 15.679, "b": 8.044, "c": 11.366, "beta": 124.32}, "sites": [["Cs", "4i", 0.0907, 0, 0.3736], ["Cs", "4i", 0.3103, 0, 0.1769], ["Ge", "4i", 0.384, 0, 0.8203], ["Te", "4g", 0, 0.253, 0], ["Te", "4i", 0.2041, 0, 0.7752], ["Te", "4i", 0.3907, 0, 0.6]]}}, "values": {"formation_energy_eV_per_atom": -0.803, "energy_above_hull_meV_per_atom": 14, "cohesive_energy_eV_per_atom": 2.99, "band_gap_eV": 0.95, "gap_is_direct": false, "least_direct_gap_eV": 1.07, "density_g_per_cm3": 4.54, "volume_Å3_per_atom": 44.01, "magnetic_order": "none", "formation_energy_with_spin_orbit_eV_per_atom": -0.802, "band_gap_with_spin_orbit_eV": 0.89, "least_direct_gap_with_spin_orbit_eV": 0.98, "dimensions_of_bonding": 3, "is_polar": false, "nearest_neighbours_Å": {"Ge–Te": 2.53, "Cs–Te": 3.73}, "neighbours": {"Cs1": "7 Te at 3.73 to 3.97 Å", "Cs2": "9 Te at 3.78 to 4.64 Å, 1 Cs at 4.52 Å and 2 Ge at 4.56 and 4.64 Å", "Ge": "4 Te (2 at 2.53 and 2 at 2.67 Å) [GeTe₄ tetrahedron, angles 93 to 117°]", "Te1": "2 Ge at 2.67 Å (87° apart) and 6 Cs (2 at 3.97, 2 at 4.24 and 2 at 4.64 Å)", "Te2": "1 Ge at 2.53 Å and 5 Cs at 3.73 to 3.96 Å", "Te3": "1 Ge at 2.53 Å and 5 Cs at 3.78 to 4.01 Å"}, "shortest_distances_of_other_pairs_Å": {"Ge–Ge": 3.68}, "lowest_mixture_of_other_formulas": [{"formula": "Cs2GeTe4", "space_group": "Pnma", "share_of_atoms": 0.583, "formation_energy_eV_per_atom": -0.727, "structure_is_from": "the Materials Project"}, {"formula": "Cs3GeTe3", "space_group": "C2/c", "share_of_atoms": 0.389, "formation_energy_eV_per_atom": -1.011, "structure_is_from": "the Materials Project"}, {"formula": "Ge", "share_of_atoms": 0.028}], "energy_above_that_mixture_meV_per_atom": 14}, "notes_on_the_results": {"notes": ["Through its 4 Te, Ge shares an edge with 1 Ge. That count leaves out Cs.", "No moments survive from a start with parallel spins.", "The band gap is indirect, from Γ to the zone-boundary point k = (1, 0, −0.5). The least direct gap lies at the zone-boundary point k = (1, 0, −0.5). Here k is in the reciprocal axes of the conventional cell."]}, "run_times": {"relaxation_and_ground_state": ["The learned potential PET-MAD, first guess at the structure, which DFT may not use (12 atoms): 16 s on 4 vCPUs (Intel Xeon).", "r²SCAN+rVV10 single point, 2 runs (12 atoms): 11 s (18 k-points, spin-polarised) and 14 s (30 k-points) on 4 vCPUs.", "r²SCAN+rVV10 relaxation, 2 runs (12 atoms): 10 s (72 k-points, 2 steps) and 20 s (36 k-points, 8 steps) on 16 vCPUs (AMD EPYC).", "r²SCAN+rVV10 single point with band energies, 2 runs (12 atoms, 48 k-points): 30 s (bands at 32 k-points) and 47 s (bands at 91 k-points) on 4 vCPUs (Intel Xeon 6975P-C).", "r²SCAN+rVV10+SOC single point with band energies (12 atoms, 30 k-points, bands at 12 k-points): 97 s on 4 vCPUs (Intel Xeon Platinum 8259CL).", "Together these used 22 vCPU-minutes."]}}